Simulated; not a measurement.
{"formula": "TiCoGa5", "space_group": "P4/mmm", "property": "electron–phonon coupling and superconductivity", "method": {"name": "Harmonic phonons and their coupling to the electrons by linear response in r²SCAN, without spin–orbit coupling, and then the isotropic Eliashberg equations, with an assumed μ* of 0.13, the conventional value (arXiv:cond-mat/9604124), which we take at the phonons' root mean square energy", "program": "dft", "known_error": "In our tests on 39 superconductors it gave 0.3 to 5.5 times the measured transition temperature, and typically 1.3 times, on 20 its λ was typically 1.5 times the value inferred from experiment, and a few metals that hardly superconduct, or don't, got transitions of up to 12 K."}, "notes": ["The mesh of phonons stands for a supercell 12 Å wide. The electrons' smearing of 0.4 eV, with which the phonons were calculated, can hide a weak charge-density wave. For the sums over the Fermi surface, the phonons and their coupling were interpolated onto a much denser mesh.", "With an eighth of the points on the mesh for the Fermi surface, λ comes out within 1%, and the transition within 0.1 K. The full mesh's density of states is within 3% of the converged one. The phonons' own mesh wasn't refined. At q = (0.5, 0, 0), q = (0.5, 0, 0.5), q = (0.5, 0.5, 0) and q = (0.5, 0.5, 0.5) in the reciprocal axes of the cell that is given, where a distortion would double the primitive cell, the phonons are merely interpolated, so an instability there could be missed.", "Our own script gets the gap at 0 K, which is Δ and not 2Δ, from the isotropic transition by Mitrović's fit, the coherence length from that gap, and the penetration depth from λ and the plasma energy, as means over directions for a crystal without defects."], "caution": "Some of these results are doubtful; see the notes after them.", "values": {"electron_phonon_coupling_lambda": 0.41, "lambda_by_the_element_that_moves": {"Ti": 0.08, "Co": 0.04, "Ga": 0.29}, "three_lowest_branches_share_of_lambda_percent": 17, "most_strongly_coupled_share_of_the_zone_that_gives_half_of_lambda_percent": 37, "superconducting_temperature_K": 0.39, "superconducting_temperature_at_other_mu_star_K": {"0.10": 0.88, "0.16": 0.13}, "superconducting_temperature_anisotropic_K": 1.2, "superconducting_temperature_by_mcmillans_formula_K": 0.44, "superconducting_temperature_by_allen_and_dynes_formula_K": 0.45, "superconducting_gap_meV": 0.059, "gap_spread_percent": 180, "london_penetration_depth_nm": 49, "coherence_length_nm": 1500, "sommerfeld_coefficient_with_phonon_enhancement_mJ_per_K2_per_mol_of_formula_units": 8.4, "states_of_both_spins_at_fermi_level_per_eV_per_atom": 0.36, "plasma_energy_eV": 4.8, "root_mean_square_fermi_speed_1e6_m_per_s": 0.6, "coupling_weighted_logarithmic_mean_phonon_energy_meV": 17, "coupling_weighted_root_mean_square_phonon_energy_meV": 20, "lambda_times_mean_square_phonon_energy_meV2": 160, "phonon_energy_below_which_half_of_lambda_lies_meV": 18, "highest_phonon_energy_meV": 38}, "structure": {"cell": {"a": 4.03, "c": 6.429}, "sites": [["Ti", "1a", 0, 0, 0], ["Co", "1b", 0, 0, 0.5], ["Ga", "1c", 0.5, 0.5, 0], ["Ga", "4i", 0, 0.5, 0.2974]], "relaxed_in": "r²SCAN", "starting_structure": "a calculated one from the Materials Project"}, "ground_state": {"method": "r²SCAN", "program": "dft", "energy_above_hull_meV_per_atom": 0, "magnetic_order": "none"}, "notes_on_the_results": {"notes": ["The anisotropic transition temperature is from equations that let the gap vary over the Fermi surface, and follow the density of states away from the Fermi level. At a quarter of that temperature, the middle 90% of the states at the Fermi level have gaps of 0.02 to 0.22 meV, a spread of 178% of their mean.", "A run warned that the anisotropic equations gave gaps of both signs. An assumed μ* can then stand for too little repulsion, so their transition temperature may be too high.", "The anisotropic transition temperature is over three times the isotropic one. It and the gaps' spread may rest on the coupling between a few states, which the mesh may not resolve."]}, "run_times": {"this_property": ["r²SCAN single point, 2 runs (7 atoms): 7 s (96 k-points) and 16 s (810 k-points) on 4 vCPUs (Intel Xeon).", "r²SCAN relaxation (7 atoms, 384 k-points, 3 steps): 15 s on 4 vCPUs (Intel Xeon).", "r²SCAN DFPT electron–phonon coupling with its ground state, Boltzmann resistivity and Eliashberg equations (7 atoms, 486 k-points, 18-point q-mesh, 9,216-point fine k- and q-mesh): 8.8 min on 60 vCPUs (Intel Xeon).", "Together these used 8.8 vCPU-hours."]}}